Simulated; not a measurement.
{"formula": "NaAg5F6", "space_group": "C2/m", "property": "effective masses", "method": {"name": "r²SCAN without spin–orbit coupling or phonons, as the bare bands' conductivity masses, averaged over each edge's carriers at 300 K", "program": "The DFT code and BoltzTraP2 26.3.1"}, "notes": ["A carrier's mass is the harmonic mean over directions.", "The distance to the next band is the least at one k-point, among the states within 0.1 eV of the edge.", "Coordinates of k are in the reciprocal axes of the conventional cell.", "The remaining notes are on the crystal's structure and ground state.", "r²SCAN puts Cu's and Ag's filled d levels too high, so such a compound's gap is typically 1 to 2 eV too narrow, and can close."], "caution": "Some of these results are doubtful; see the notes after them.", "values": {"electron_mass_mₑ": 0.49, "electron_masses_by_direction_mₑ": {"at 3° from a": 0.47, "at 3° from the normal to the ab plane": 0.5, "along b": 0.51}, "electron_density_of_states_mass_mₑ": 0.49, "effective_density_of_conduction_states_at_300_K_per_cm3": 8.7e+18, "conduction_bottom_at": "Γ", "distance_to_the_next_conduction_band_eV": 4.76, "hole_mass_mₑ": 2.2, "hole_masses_by_direction_mₑ": {"at 3° from [10−1]": 0.89, "at 9° from [101]": 7.3, "along b": 9.3}, "hole_density_of_states_mass_mₑ": 6.3, "effective_density_of_valence_states_at_300_K_per_cm3": 4e+20, "valence_top_at": "near k = (0.69, 0, −0.32)", "distance_to_the_next_valence_band_eV": 0.03}, "structure": {"cell": {"a": 6.304, "b": 9.819, "c": 5.703, "beta": 106.36}, "sites": [["Na", "2a", 0, 0, 0], ["Ag", "2d", 0, 0.5, 0.5], ["Ag", "4g", 0, 0.3497, 0], ["Ag", "4h", 0, 0.1895, 0.5], ["F", "4i", 0.2167, 0, 0.7299], ["F", "8j", 0.2283, 0.1583, 0.2234]], "relaxed_in": "r²SCAN", "starting_structure": "a calculated one from the Alexandria database"}, "ground_state": {"method": "r²SCAN", "program": "dft", "energy_above_hull_meV_per_atom": 14, "magnetic_order": "none"}, "notes_on_the_results": {"notes": ["The valence band comes within 0.02 eV of its top at Γ too.", "The gap of these bands, 0.36 eV, is well under HSE06's with spin–orbit coupling, 1.64, so their edges may be other states than the real ones, or have other shapes."], "on_the_method": {"known_error": "These bands' gap is far from HSE06's, which our tests don't cover, and a light band's mass can then be off by a factor of two or more."}}, "run_times": {"this_property": ["r²SCAN single point with band energies, 5 runs (12 atoms, 150 k-points): from 8 s to 26 s (both of those: bands at 320 k-points) on 16 vCPUs (Intel Xeon), summing to 64 s.", "r²SCAN single point with band energies (12 atoms, 150 k-points, bands at 1 k-point): 10 s on 4 vCPUs (Intel Xeon).", "BoltzTraP2, band interpolation and Boltzmann transport (12 atoms, 5 bands, 608 irreducible k-points): 8 s on 4 vCPUs (AMD EPYC).", "Together these used 18 vCPU-minutes."]}}